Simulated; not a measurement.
{"formula": "C24H16HgMn2N4S6Sb2", "space_group": "P-1", "property": "effective masses", "method": {"name": "r²SCAN+rVV10 without spin–orbit coupling or phonons, as the bare bands' conductivity masses, averaged over each edge's carriers at 300 K", "program": "The DFT code and BoltzTraP2 26.3.1", "known_error": "We have no test on magnets or on bands as narrow as its electrons' and holes', whose masses depend strongly on the functional, and whose real carriers often hop as small polarons."}, "notes": ["A carrier's mass is the harmonic mean over directions.", "The distance to the next band is the least at one k-point, among the states within 0.1 eV of the edge.", "The moments are held in their order, which a real crystal may have lost at 300 K. Another order, even of nearly the same energy, can halve or double a heavy mass.", "Values are capped at 50 mₑ. A heavier mass is only rough, and the interpolation's noise can make it far too light.", "The remaining notes are on the crystal's structure and ground state.", "Without a U, the gap in r²SCAN+rVV10 of a compound with moments on an open d shell can be several times too narrow.", "r²SCAN+rVV10 can choose the wrong magnetic order, or give one to a crystal that really has none."], "caution": "Some of these results are doubtful; see the notes after them.", "values": {"electron_mass_mₑ": 5.8, "electron_masses_by_direction_mₑ": {"at 14° from [101]": 3.6, "at 10° from [110]": 4.9, "at 22° from [1−1−1]": 27}, "electron_density_of_states_mass_mₑ": 6.4, "effective_density_of_conduction_states_at_300_K_per_cm3": 4e+20, "distance_to_the_next_conduction_band_of_its_spin_eV": 0.0, "hole_mass_mₑ": 40, "hole_masses_by_direction_mₑ": {"at 5° from [110]": 17, "at 5° from [1−10]": "over 50", "at 6° from the normal to the ab plane": "over 50"}, "hole_density_of_states_mass_mₑ": 10, "effective_density_of_valence_states_at_300_K_per_cm3": 8.5e+20, "distance_to_the_next_valence_band_of_its_spin_eV": 0.0}, "structure": {"cell": {"a": 7.669, "b": 8.43, "c": 11.457, "alpha": 106.92, "beta": 93.15, "gamma": 101.51}, "sites": [["N", "2i", 0.2168, 0.5874, 0.7908], ["N", "2i", 0.4292, 0.7514, 0.6628], ["H", "2i", -0.0201, 0.171, 0.4275], ["H", "2i", 0.0956, 0.7055, 0.1437], ["H", "2i", 0.1136, 0.8462, 0.3676], ["H", "2i", 0.1241, 0.5746, 0.9525], ["H", "2i", 0.1594, 0.3294, 0.3098], ["H", "2i", 0.3871, 0.5863, 0.3065], ["H", "2i", 0.382, 0.0445, 0.3442], ["H", "2i", 0.4026, 0.1386, 0.5742], ["Mn", "2i", 0.4307, 0.8238, 0.8702], ["Hg", "1a", 0, 0, 0], ["C", "2i", 0.0112, 0.6463, 0.1992], ["C", "2i", 0.0219, 0.7241, 0.3236], ["C", "2i", 0.0731, 0.2911, 0.4751], ["C", "2i", 0.0855, 0.3566, 0.6055], ["C", "2i", 0.1101, 0.5101, 0.8545], ["C", "2i", 0.1721, 0.3788, 0.4094], ["C", "2i", 0.2047, 0.5138, 0.6682], ["C", "2i", 0.2943, 0.5372, 0.47], ["C", "2i", 0.3135, 0.6034, 0.5995], ["C", "2i", 0.3983, 0.6336, 0.4062], ["C", "2i", 0.4738, 0.1615, 0.3997], ["C", "2i", 0.4863, 0.215, 0.5282], ["Sb", "2i", 0.3827, 0.2472, 0.8773], ["S", "2i", 0.1488, 0.9702, 0.822], ["S", "2i", 0.341, 0.3448, 0.0891], ["S", "2i", 0.3697, 0.8864, 0.0942]], "relaxed_in": "r²SCAN+rVV10", "starting_structure": "a measured one from the Crystallography Open Database"}, "ground_state": {"method": "r²SCAN+rVV10", "program": "dft", "energy_above_hull_meV_per_atom": 160, "magnetic_order": "antiferromagnetic"}, "notes_on_the_results": {"notes": ["Holes: 16.7 mₑ at 5° from [110], 96 at 5° from [1−10] and 190 at 6° from the normal to the ab plane, with a harmonic mean of 39.7. Their density-of-states mass, with all bands and valleys, is 10.4 mₑ. At the edge's own wavevector, the next band of its spin lies 0.07 eV lower. Among the states within 0.1 eV of the edge, that vertical distance falls to zero.", "The gap of these bands, 0.98 eV, is well under HSE06's, 2.01, so their edges may be other states than the real ones, or have other shapes.", "The magnetic cell is twice as large as the crystal's primitive cell. That folds the bands, so the next band can be the same one, brought from another wavevector."]}, "run_times": {"this_property": ["r²SCAN+rVV10 single point with band energies, 7 runs (110 atoms, 30 k-points, spin-polarised): from 1.9 min (bands at 26 k-points) to 10 min (bands at 191 k-points) on 16 vCPUs (AMD EPYC), summing to 51 min.", "BoltzTraP2, band interpolation and Boltzmann transport (110 atoms, 20 bands, 408 irreducible k-points): 5 s on 4 vCPUs (AMD EPYC).", "Together these used 14 vCPU-hours."]}}